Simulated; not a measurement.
{"formula": "KLi6UO6", "space_group": "R-3m", "property": "magnetic ground state among collinear orders", "method": {"name": "r²SCAN+U (U = 1 eV on uranium)", "program": "dft", "known_error": "On oxides and halides of Ce and uranium we have tested it on only two measured magnets, which are too few to give its error."}, "notes": ["The moments are spins alone, and a site's is that within a sphere whose radius is about 0.4 of its atom's shortest bond.", "The values with spin–orbit coupling rest on a further run, with no atom moved and the spins started along c. All the others leave it out. A small change in an actinide's spin doesn't show that the coupling matters little.", "The moments on uranium are the spins alone, without the orbital moment, which opposes the spin and is usually as large or larger. The real moments on uranium, and their order, may be quite different, or they may vanish.", "In our tests on UO₂, CeO₂ and CeF₃, the gap in r²SCAN+U was about 1 to 3 eV too narrow (against the measured gaps in Chen and Kaltsoyannis, J. Phys. Chem. C 126, 11426, 2022; Lukens et al., Chemical Science, 2023; and Itoh et al., Journal of Luminescence, 2009).", "With spin–orbit coupling a gap in r²SCAN+U is usually too narrow, so it needn't be nearer the real one than the gap without."], "caution": "Some of these results are doubtful; see the notes after them.", "values": {"magnetic_order": "ferromagnetic", "kind_of_order_is_decided_in_this_method": false, "net_moment_μB_per_formula_unit": 1.0, "magnetisation_T": 0.076, "site_moments_μB": {"U": 0.91}, "with_spin_orbit": {"sizes_of_spin_moments_μB": {"U": 0.84}, "net_spin_moment_μB_per_formula_unit": 0.94}, "without_it_on_the_same_k_points": {"sizes_of_spin_moments_μB": {"U": 0.91}, "net_spin_moment_μB_per_formula_unit": 1.0}, "list_of_orders": [{"order": "spins opposed in 1/3 of the U–U pairs at 5.48 Å", "energy_meV_per_magnetic_atom": -0.2}, {"order": "spins opposed in 2/3 of the U–U pairs at 5.48 Å", "energy_meV_per_magnetic_atom": -0.1}, {"order": "spins opposed in half of the U–U pairs at 5.48 Å", "energy_meV_per_magnetic_atom": -0.1}, {"order": "spins opposed in all of the U–U pairs at 5.48 Å", "energy_meV_per_magnetic_atom": -0.1}, {"order": "parallel spins", "energy_meV_per_magnetic_atom": 0}]}, "structure": {"cell": {"a": 8.477, "c": 7.391}, "sites": [["K", "3a", 0, 0, 0], ["Li", "18g", 0.3491, 0, 0.5], ["U", "3b", 0, 0, 0.5], ["O", "18h", 0.1267, 0.8733, 0.6515]], "relaxed_in": "r²SCAN+U (U = 1 eV on uranium)", "starting_structure": "a calculated one, made by putting other elements into a structure from the Materials Project or the Crystallography Open Database and relaxing it with the learned potential PET-OMat"}, "ground_state": {"method": "r²SCAN+U", "program": "dft", "energy_above_hull_meV_per_atom": 0}, "notes_on_the_results": {"notes": ["By their coarse meshes of k-points, the list's energies can be several meV off.", "The lowest orders that were compared lie within 1 meV per magnetic atom of each other, so in this method the crystal would order only below about 10 K, if at all, unless other pairs of spins couple more strongly.", "The magnetic order is undecided, since the lowest states are too close to rank with confidence. One of them has opposed spins and no net moment, and the values are for another.", "No state is clearly lower than this one, of those found from six collinear starts. The list's distances and energies, per U, are from rougher runs with fewer k-points, on the structure relaxed from parallel spins. With the full k-points, and relaxed only where that promised a gain, the best other state lies 0.1 meV per U lower. That is so slight that parallel spins are shown by convention. The gap depends on the order: in r²SCAN+U and on the same k-points, another state, with opposed spins and no net moment, has a gap that is 0.07 eV wider. The list leaves out the state without moments, which lies at +861.", "The electrons with a U may settle in several states, and this is the lowest that a search found in this cell."]}}